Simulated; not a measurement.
{"formula": "BaSrMnS3", "space_group": "Cmcm", "property": "relaxed structure and formation energy", "method": {"name": "r²SCAN+rVV10", "program": "dft"}, "notes": ["A learned potential took the relaxation's first steps, and DFT finished it. No distortion of lower symmetry was looked for, except any that an order of spins or orbitals brings, so the crystal may be unstable against one.", "The hull is built from a list of measured and predicted phases of these elements, in the same method. Most of those were relaxed by a learned potential and then loosely by DFT, which in a few left the potential's cell as it was.", "In our tests the cohesive energies of 22 transition metals missed by 0.4 eV per atom on average, and a compound carries its elements' errors in proportion.", "A label such as S1 counts that element's sites, in the structure's order.", "Our list of phases has no other structure of this formula, so none was compared.", "Its gap is called direct or indirect in the zone of the magnetic cell, which is twice as large as the crystal's primitive cell and folds its bands.", "Without a U, the gap in r²SCAN+rVV10 of a compound with moments on an open d shell can be several times too narrow.", "r²SCAN+rVV10 can choose the wrong magnetic order, or give one to a crystal that really has none."], "structure": {"cell": {"a": 4.187, "b": 13.604, "c": 11.254}, "sites": [["Ba", "4c", 0, 0.2522, 0.25], ["Sr", "4a", 0, 0, 0], ["Mn", "4c", 0, 0.5313, 0.25], ["S", "4c", 0, 0.9337, 0.25], ["S", "8f", 0, 0.3624, 0.584]], "relaxed_in": "r²SCAN+rVV10", "before_relaxation": {"source": "a calculated one from the Open Quantum Materials Database", "space_group": "Cmcm", "cell": {"a": 4.216, "b": 13.75, "c": 11.438}, "sites": [["Ba", "4c", 0, 0.2496, 0.25], ["Sr", "4a", 0, 0, 0], ["Mn", "4c", 0, 0.5295, 0.25], ["S", "4c", 0, 0.9317, 0.25], ["S", "8f", 0, 0.366, 0.588]]}}, "values": {"formation_energy_eV_per_atom": -1.987, "energy_above_hull_meV_per_atom": 59, "cohesive_energy_eV_per_atom": 4.8, "band_gap_eV": 1.89, "gap_is_direct": true, "least_direct_gap_eV": 1.89, "density_g_per_cm3": 3.9, "volume_Å3_per_atom": 26.71, "magnetic_order": "antiferromagnetic", "kind_of_order_is_decided_in_this_method": true, "net_moment_μB_per_formula_unit": 0.0, "dimensions_of_bonding": 3, "is_polar": false, "nearest_neighbours_Å": {"Mn–S": 2.36, "Sr–S": 2.95, "Ba–S": 3.21}, "neighbours": {"Ba": "8 S (4 at 3.21, 2 at 3.24 and 2 at 4.05 Å) and 3 Mn (2 at 3.66 and 1 at 3.80 Å) [1 more S at 4.33 Å]", "Sr": "6 S (2 at 2.95 and 4 at 2.96 Å) [SrS₆ octahedron, angles 84 to 96°]", "Mn": "4 S (2 at 2.36 and 2 at 2.48 Å) [MnS₄ tetrahedron, angles 105 to 115°]", "S1": "2 Mn at 2.48 Å (115° apart), 2 Sr at 2.95 Å and 2 Ba at 3.24 Å", "S2": "1 Mn at 2.36 Å, 2 Sr at 2.96 Å and 3 Ba (2 at 3.21 and 1 at 4.05 Å)"}, "shortest_distances_of_other_pairs_Å": {"Sr–Mn": 3.53}, "lowest_mixture_of_other_formulas": [{"formula": "BaMnS2", "space_group": "Pnma", "share_of_atoms": 0.667, "formation_energy_eV_per_atom": -1.825, "structure_is_from": "the Materials Project"}, {"formula": "SrS", "space_group": "Fm-3m", "share_of_atoms": 0.333, "formation_energy_eV_per_atom": -2.489, "structure_is_from": "the Materials Project"}], "energy_above_that_mixture_meV_per_atom": 59}, "notes_on_the_results": {"notes": ["Through its 8 S, Ba shares faces with 2 Ba, edges with 4 Ba, 6 Sr and 3 Mn, and corners with 4 Sr and 4 Mn. Through its 6 S, Sr shares edges with 6 Ba, 2 Sr and 4 Mn, and corners with 4 Ba and 2 Sr (Sr–S–Sr 144°). Through its 4 S, Mn shares edges with 3 Ba and 4 Sr, and corners with 4 Ba and 2 Mn (Mn–S–Mn 115°).", "The formation energy is relative to bcc Ba, fcc Sr (ferromagnetic in r²SCAN+rVV10, unlike the real metal; the moments lower that metal by about 8 meV per Sr atom), antiferromagnetic δ-Mn (lower in r²SCAN+rVV10 than its usual form) and orthorhombic S₈."], "on_the_method": {"known_error": "On compounds with a large volume per atom in our tests, it missed measured formation enthalpies by 0.06 eV per atom and volumes by 1.7% on average. Its competing phases and elements may have used any of our builds. Put on one zero, their energies agreed within 0.13 meV per atom in nine of ten, but about one magnetic run in fifty ended in another state."}}, "run_times": {"relaxation_and_ground_state": ["The learned potential PET-OMat, first guess at the structure, which DFT may not use (12 atoms): 7 s on 4 vCPUs (AMD EPYC).", "r²SCAN+rVV10 single point, 5 runs (12 atoms, spin-polarised): from 13 s to 17 s (both of those: 40 k-points, light settings) on 4 vCPUs (AMD EPYC), summing to 71 s.", "r²SCAN+rVV10 single point, 9 runs (spin-polarised): from 7 s (24 atoms, 24 k-points, light settings) to 21 s (24 atoms, 72 k-points) on 16 vCPUs (AMD EPYC), summing to 81 s.", "r²SCAN+rVV10 relaxation, 2 runs (spin-polarised, 5 steps): 12 s (12 atoms, 40 k-points) and 18 s (24 atoms, 20 k-points) on 16 vCPUs (AMD EPYC).", "r²SCAN+rVV10 single point with band energies, 3 runs (24 atoms, 72 k-points, spin-polarised): from 32 s (bands at 30 k-points) to 53 s (bands at 69 k-points) on 16 vCPUs (AMD EPYC), summing to 2.0 min.", "Together these used 68 vCPU-minutes."]}}